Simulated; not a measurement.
{"formula": "Cs3AlO3", "space_group": "P2_1/c", "property": "surface energy and band edges", "of": {"face": "(1 1 0)", "terminations": ["Cs (out of CsO), with O at 1.53 Å, Cs (out of CsO) at 2.51 Å, O at 2.78 Å, Cs at 2.88 Å, Al at 3.04 Å and 2 O at 4.20 Å beneath it as cut", "Cs, with Cs at 0.20 Å, O (out of CsO) at 0.88 Å, CsO at 1.23 Å, Cs at 1.54 Å, AlO at 1.68 Å, O at 2.77 Å, AlO at 2.94 Å, Cs at 3.08 Å, O (out of CsO) at 3.41 Å and CsO at 3.75 Å beneath it as cut"]}, "method": {"name": "r²SCAN on a slab, with HSE06 for the band edges that are marked so", "program": "our DFT code", "known_error": "In our tests on ten faces, ionisation energies were on average 0.4 eV off in HSE06 and 0.8 in r²SCAN, and up to 1.1 and 1.7 too low (MgO), and seven faces' affinities 0.3 and 0.4 eV off on average, and up to 0.9 and 1.2; the surface energy is untested."}, "notes": ["The cut isn't flat, but goes round some atoms.", "The slab's two sides differ, so its energy and stress are their means, and any pair of numbers is in the order of the terminations.", "The slab is bare and stoichiometric. A learned potential (PET-OMat) chose its cut and starting positions, from which r²SCAN relaxed it, with its middle held. A reconstruction may have been missed.", "The remaining notes are on the crystal's structure and ground state.", "The gap in r²SCAN is typically 20 to 30% too narrow, by our tests."], "structure": {"cell": {"a": 7.922, "b": 12.763, "c": 7.209, "beta": 114.61}, "sites": [["Cs", "4e", 0.019, 0.1509, 0.4369], ["Cs", "4e", 0.2258, 0.0625, 0.0144], ["Cs", "4e", 0.4266, 0.6959, 0.6317], ["Al", "4e", 0.3592, 0.5446, 0.0138], ["O", "4e", 0.1731, 0.5994, 0.8032], ["O", "4e", 0.3346, 0.5614, 0.2421], ["O", "4e", 0.4142, 0.0892, 0.4678]], "relaxed_in": "r²SCAN", "starting_structure": "a calculated one from the Materials Project", "slab": {"atoms": 84, "thickness_A": 18.8, "surface_cell": {"a": 7.21, "b": 15.02, "gamma": 102.7}}}, "values": {"mean_surface_energy_J_per_m2": 0.25, "ionisation_energy_eV": [2.21, 2.58], "electron_affinity_eV": [-0.76, -0.39], "ionisation_energy_hse06_eV": [2.88, 3.26], "electron_affinity_hse06_eV": [-0.88, -0.51], "mean_tensile_surface_stress_averaged_over_directions_N_per_m": 0.2, "outer_atoms_move_out_from_slab_middle_A": [{"Cs": -0.06}, {"Cs": -0.42}]}, "ground_state": {"method": "r²SCAN", "program": "our DFT code", "energy_above_hull_meV_per_atom": 0, "magnetic_order": "none"}, "notes_on_the_results": {"notes": ["The slab's lowest empty level lies 1.1 eV below the crystal's conduction band. It isn't counted as a state of the face, since it is bound by under 0.7 eV, if at all, and so probably spreads into the vacuum.", "The cut breaks 18.9 Cs–O (3.07 to 3.69 Å) bonds per nm², besides 3.8 Cs–O (3.72 Å) contacts, for the two new faces together.", "The remaining notes are on the crystal's structure and ground state.", "An estimate puts this formula's other structure higher. It rests on a stored DFT result in ABINIT's r²SCAN, shifted by a fit to the scale of our DFT code's r²SCAN. Only the shift depends on a structure that a learned potential relaxed."]}, "run_times": {"this_property": ["The learned potential PET-OMat, first guess at the structure, which DFT may not use (28 atoms): 15 s on 4 vCPUs (AMD EPYC).", "The learned potential PET-OMat, screening and relaxations of candidate slabs, 3 runs (at most 128 atoms): from 3.4 min (1 face) to 16 min (14 faces) on 16 vCPUs (AMD EPYC), summing to 23 min.", "Our DFT code, r²SCAN relaxation in a fixed cell, 6 runs (cell with vacuum): from 26 s (28 atoms, 9 k-points, 6 steps) to 2.1 min (84 atoms, 6 k-points, 6 steps) on 16 vCPUs (AMD EPYC), summing to 6.3 min.", "Our DFT code, r²SCAN single point, 6 runs: from 18 s (28 atoms, 24 k-points) to 42 s (28 atoms, 9 k-points, cell with vacuum) on 4 vCPUs (AMD EPYC), summing to 2.5 min.", "Our DFT code, r²SCAN single point, 7 runs (cell with vacuum): from 18 s (56 atoms, 2 k-points) to 63 s (84 atoms, 6 k-points) on 16 vCPUs (AMD EPYC), summing to 4.5 min.", "Our DFT code, r²SCAN single point with band energies, 3 runs (cell with vacuum): from 59 s (56 atoms, 9 k-points, bands at 20 k-points) to 2.4 min (84 atoms, 6 k-points, bands at 17 k-points) on 16 vCPUs (AMD EPYC), summing to 4.8 min.", "Our DFT code, r²SCAN single point with band energies, 2 runs (28 atoms, bands at 1 k-point): 16 s (12 k-points) and 19 s (18 k-points) on 4 vCPUs (AMD EPYC).", "Our DFT code, HSE06 single point (28 atoms, 18 k-points): 29 s on 32 vCPUs (AMD EPYC).", "Our DFT code, HSE06 single point, 3 runs (cell with vacuum): from 31 s (28 atoms, 4 k-points) to 70 s (56 atoms, 2 k-points) on 16 vCPUs (AMD EPYC), summing to 2.7 min.", "Together these used 11 vCPU-hours.", "These runs were for 3 cuts of its faces together."]}}